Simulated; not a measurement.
{"material": "amorphous SiO₂/largely crystalline HfO₂ with an oxide layer of 75% Tl and 25% Ti", "family": "dipole layers between amorphous silica and largely crystalline hafnia", "design": {"dopant": "Tl", "codopant": "Ti", "share": 25}, "added_cations_1e14_per_cm2": {"Ti": 1.81, "Tl": 5.44}, "method": "Learned potentials made this structure. NEP89 quenched the two films, and PET-MAD relaxed them, and then, with every mass set to 25 u, melted the middle of the stack at 5000 K, held it at 3200 K for 4.5 ps, cooled it to 1400 K in 9 ps and then to 100 K, and relaxed it. r²SCAN at 500 eV (PAW, Γ point, dipole correction) then relaxed it for up to 12 steps, towards 0.12 eV/Å. Atoms tagged 0 stayed where the potentials put them, and those tagged 2 moved as one body. The undoped stacks' and crystalline oxides' values were calculated beforehand in the DFT code, with the same PAW files. A threshold shift is the vacuum step of a blank, which is the same stack with a layer of HfO₂, less this stack's.", "check_against_measurements": "This method missed its check: for six elements, differences between mean shifts were 0.32 V off, where 0.25 was allowed and predicting no change gives 0.44. That supports a large change's direction, and not its size. The other quantities are unchecked. Measured with Ti alone, in other stacks: about +0.25 V for 1 nm of its oxide (Maeng et al., Applied Physics Letters 96, 082905, 2010). No measured shift was compared for Tl.", "limits": "There is no silicon channel, gate metal or fixed charge, and the layer was put at the interface by hand. The potentials have no explicit long-range electrostatics. PET-MAD's energies favour large dipoles more than r²SCAN's do, so it probably exaggerates differences between layers. The slab's free faces can set its gap. The melt's height is fixed by an assumed volume for each oxide, which the added thickness mostly repeats.", "note": "This is one small glass. Its step scatters from glass to glass by 0.6 to 1.2 V, depending on the layer, so only the mean of many is a prediction. A state's shares are as the DFT code divides it among the atoms, and another division would give other shares.", "zero_of_the_shifts": "The blank only adds HfO₂ to HfO₂, which should shift nothing, yet its vacuum step lies 0.26 ± 0.05 V from that of the stack with no layer, for an unknown cause. So the zero of these shifts is unsure by about that much, and those from the blank were mostly more negative than the measured ones.", "threshold_shift_of_all_cells_V": {"mean": -0.962, "standard_error": 0.072, "cells": 125, "mean_from_the_stack_with_no_layer": -0.69}, "r2SCAN": {"vacuum_step_hafnia_less_silica_eV": 1.355, "slab_gap_eV": 2.471, "highest_filled_state_shares": {"O": 0.87, "Si": 0.0, "Hf": 0.04, "Tl": 0.09, "Ti": 0.0}, "lowest_empty_state_shares": {"O": 0.42, "Si": 0.06, "Hf": 0.0, "Tl": 0.53, "Ti": 0.0}, "threshold_shift_V": -3.279, "largest_force_left_eV_per_angstrom": 0.083, "dopants": {"Ti": {"effective_coordination_number": 3.96, "oxygen_bond_angstrom": 1.812, "share_of_its_oxygens_on_Si": 0.14, "share_of_its_oxygens_on_Hf": 0.71}, "Tl": {"effective_coordination_number": 3.76, "oxygen_bond_angstrom": 2.679, "share_of_its_oxygens_on_Si": 0.46, "share_of_its_oxygens_on_Hf": 0.62}}, "Si_O_Si_bridges": 46, "oxygens_on_one_Si": 4, "O_O_bonds": 0}, "structure_from_the_learned_potentials": {"cell_angstrom": [10.5, 10.5, 29.0], "elements": "O O O O O Si O Si O O O O Si O Si O Si O Si O O O O Si O Si Si Si O Si O O O Si O Si Si O Si Si O O Si O O Si O Si O O O O O O O Si Si O O O O Si O O O O O O Si O O Si O O O O Hf O Hf Hf Hf Hf O O O O O O O Hf O O O O O O Hf O Hf Hf O O O O O O Hf O O O O Hf O Hf O O O Hf O Hf O O O O Hf O O O O O Hf Hf Hf O O Hf Hf O O Hf O Hf Hf Hf O O O Tl Tl Tl Tl Ti O Tl O O Tl O Ti", "tags": "111010001010100110011111111010010001111111010010001100111010000001000010112111222221212221211121221211112122112121212222221122122212111112112112111111111111111", "positions_angstrom": [[4.543, 3.687, 12.193], [2.562, 7.731, 9.905], [5.746, 5.812, 11.343], [7.817, 4.798, 7.987], [10.441, 4.189, 12.147], [1.522, 1.25, 6.237], [5.402, 3.393, 7.73], [4.64, 0.647, 6.368], [5.944, 10.32, 12.776], [2.52, 8.545, 5.417], [4.067, 4.584, 9.772], [1.077, 5.396, 6.717], [4.467, 0.434, 9.49], [9.558, 6.74, 7.949], [8.636, 4.002, 6.831], [9.586, 0.909, 9.425], [2.963, 7.629, 11.491], [3.071, 0.876, 6.123], [10.462, 2.067, 8.59], [4.324, 8.426, 11.801], [1.888, 8.333, 12.446], [7.575, 6.794, 9.69], [4.24, 1.632, 10.548], [9.716, 5.498, 11.554], [10.496, 1.555, 11.836], [0.26, 8.337, 12.358], [5.682, 9.241, 11.642], [1.106, 8.886, 6.134], [8.216, 5.837, 12.124], [4.436, 5.568, 5.735], [0.708, 10.421, 5.674], [0.569, 3.0, 9.749], [4.964, 9.688, 5.734], [10.241, 6.297, 6.529], [1.336, 2.779, 5.631], [7.417, 0.52, 13.098], [4.356, 5.019, 11.304], [8.177, 0.266, 11.613], [3.658, 2.336, 11.931], [9.665, 0.413, 11.04], [3.204, 6.045, 11.801], [9.521, 5.093, 9.997], [2.011, 4.146, 6.263], [10.379, 9.465, 11.198], [1.316, 8.785, 7.761], [4.153, 4.334, 8.215], [2.211, 3.007, 11.671], [5.995, 3.208, 6.206], [0.04, 7.7, 5.751], [4.352, 5.691, 7.356], [0.022, 6.865, 11.658], [10.032, 8.446, 13.754], [7.597, 3.036, 6.1], [9.241, 5.176, 5.862], [3.027, 10.21, 9.321], [0.659, 2.947, 11.359], [7.092, 6.632, 11.252], [9.753, 3.099, 7.572], [6.901, 8.156, 11.716], [5.626, 4.54, 5.341], [3.855, 8.33, 7.656], [4.02, 8.399, 6.026], [4.667, 7.1, 5.29], [5.421, 1.825, 5.602], [1.115, 1.322, 7.782], [5.608, 9.929, 10.129], [2.792, 3.655, 7.617], [5.012, 0.698, 7.952], [2.661, 8.774, 8.678], [3.067, 4.83, 5.222], [7.338, 2.061, 13.354], [8.626, 5.834, 8.917], [3.797, 0.064, 18.049], [4.095, 2.725, 18.087], [2.272, 2.11, 23.777], [4.299, 5.507, 17.984], [3.913, 9.455, 19.746], [5.59, 8.346, 19.805], [7.522, 8.508, 23.35], [2.27, 5.922, 22.255], [0.521, 8.509, 23.353], [0.522, 3.258, 23.352], [7.522, 7.035, 21.962], [9.326, 0.392, 20.126], [0.521, 9.76, 21.768], [9.334, 3.178, 19.806], [0.522, 1.786, 21.963], [5.773, 7.363, 23.776], [0.522, 4.51, 21.77], [5.833, 6.838, 18.418], [9.269, 9.802, 23.724], [9.641, 8.29, 16.589], [2.286, 5.57, 20.141], [2.258, 3.134, 19.735], [9.27, 2.11, 23.776], [0.532, 2.871, 17.98], [4.022, 8.508, 23.353], [7.52, 1.785, 21.962], [5.899, 1.662, 18.446], [5.771, 5.922, 22.254], [7.522, 5.6, 18.037], [7.552, 2.807, 18.08], [5.802, 5.694, 20.136], [5.704, 0.893, 16.461], [2.271, 7.361, 23.779], [9.496, 8.384, 19.593], [5.77, 0.672, 22.252], [9.271, 7.361, 23.778], [5.707, 0.391, 20.071], [2.249, 8.422, 19.352], [4.019, 4.508, 21.771], [0.621, 9.576, 19.701], [7.521, 9.759, 21.766], [9.726, 9.965, 15.423], [4.019, 9.758, 21.769], [2.443, 1.804, 16.121], [2.269, 9.803, 23.727], [2.271, 0.673, 22.253], [0.522, 7.036, 21.963], [9.271, 0.673, 22.251], [5.771, 2.112, 23.777], [5.771, 4.554, 23.728], [3.464, 9.768, 15.204], [9.225, 5.724, 20.084], [7.521, 3.257, 23.353], [4.021, 1.786, 21.963], [0.272, 5.685, 17.974], [4.021, 7.034, 21.966], [7.519, 4.509, 21.769], [2.268, 4.552, 23.729], [7.581, 4.257, 19.629], [9.272, 5.922, 22.254], [7.538, 9.45, 19.644], [8.079, 10.126, 14.291], [7.582, 0.323, 18.282], [2.235, 1.697, 18.307], [3.995, 4.308, 19.619], [9.271, 4.551, 23.726], [2.314, 0.447, 20.132], [9.299, 1.613, 18.383], [5.772, 9.803, 23.726], [0.565, 4.422, 19.558], [9.185, 6.922, 18.229], [4.021, 3.257, 23.354], [4.995, 8.218, 17.084], [5.806, 3.188, 19.871], [0.831, 0.227, 14.486], [7.348, 3.108, 15.344], [0.262, 3.23, 15.568], [7.949, 7.343, 14.799], [7.691, 9.45, 8.481], [2.528, 0.714, 14.682], [3.48, 1.409, 13.21], [2.242, 7.017, 17.066], [0.603, 0.28, 18.129], [7.457, 8.072, 18.176], [4.129, 3.945, 15.914], [9.338, 1.231, 16.32], [4.682, 9.911, 16.532]]}, "structure_after_r2SCAN": {"cell_angstrom": [10.5, 10.5, 29.0], "elements": "O O O O O Si O Si O O O O Si O Si O Si O Si O O O O Si O Si Si Si O Si O O O Si O Si Si O Si Si O O Si O O Si O Si O O O O O O O Si Si O O O O Si O O O O O O Si O O Si O O O O Hf O Hf Hf Hf Hf O O O O O O O Hf O O O O O O Hf O Hf Hf O O O O O O Hf O O O O Hf O Hf O O O Hf O Hf O O O O Hf O O O O O Hf Hf Hf O O Hf Hf O O Hf O Hf Hf Hf O O O Tl Tl Tl Tl Ti O Tl O O Tl O Ti", "tags": "111010001010100110011111111010010001111111010010001100111010000001000010112111222221212221211121221211112122112121212222221122122212111112112112111111111111111", "positions_angstrom": [[4.587, 3.73, 12.114], [2.61, 7.737, 9.903], [5.772, 5.882, 11.304], [7.817, 4.798, 7.987], [10.448, 4.218, 12.124], [1.522, 1.25, 6.237], [5.402, 3.393, 7.73], [4.64, 0.647, 6.368], [6.044, 10.343, 12.84], [2.52, 8.545, 5.417], [4.06, 4.662, 9.751], [1.077, 5.396, 6.717], [4.444, 0.478, 9.475], [9.558, 6.74, 7.949], [8.636, 4.002, 6.831], [9.574, 0.934, 9.397], [3.009, 7.671, 11.497], [3.071, 0.876, 6.123], [10.462, 2.067, 8.59], [4.355, 8.482, 11.828], [1.906, 8.369, 12.404], [7.592, 6.816, 9.672], [4.191, 1.804, 10.34], [9.735, 5.535, 11.537], [10.512, 1.57, 11.809], [0.289, 8.394, 12.247], [5.708, 9.313, 11.69], [1.106, 8.886, 6.134], [8.243, 5.896, 12.107], [4.436, 5.568, 5.735], [0.708, 10.421, 5.674], [0.589, 3.004, 9.736], [4.964, 9.688, 5.734], [10.241, 6.297, 6.529], [1.336, 2.779, 5.631], [7.497, 0.628, 13.07], [4.39, 5.084, 11.282], [8.223, 0.242, 11.574], [3.695, 2.405, 11.802], [9.702, 0.424, 11.005], [3.245, 6.092, 11.815], [9.516, 5.09, 9.989], [2.011, 4.146, 6.263], [10.458, 9.49, 11.032], [1.316, 8.785, 7.761], [4.153, 4.334, 8.215], [2.22, 3.059, 11.681], [5.995, 3.208, 6.206], [0.04, 7.7, 5.751], [4.352, 5.691, 7.356], [0.047, 6.902, 11.577], [10.013, 8.623, 13.584], [7.597, 3.036, 6.1], [9.241, 5.176, 5.862], [3.024, 10.218, 9.305], [0.672, 2.971, 11.354], [7.122, 6.693, 11.246], [9.753, 3.099, 7.572], [6.928, 8.228, 11.651], [5.626, 4.54, 5.341], [3.855, 8.33, 7.656], [4.02, 8.399, 6.026], [4.667, 7.1, 5.29], [5.421, 1.825, 5.602], [1.115, 1.322, 7.782], [5.582, 10.04, 10.194], [2.792, 3.655, 7.617], [5.012, 0.698, 7.952], [2.661, 8.774, 8.678], [3.067, 4.83, 5.222], [7.385, 2.183, 13.149], [8.626, 5.834, 8.917], [4.363, 0.305, 17.767], [4.592, 2.975, 17.784], [2.801, 2.386, 23.485], [4.834, 5.758, 17.666], [4.428, 9.714, 19.477], [6.067, 8.592, 19.479], [8.051, 8.784, 23.058], [2.799, 6.198, 21.962], [1.05, 8.785, 23.06], [1.051, 3.533, 23.06], [8.051, 7.311, 21.67], [9.83, 0.654, 19.825], [1.05, 10.035, 21.476], [9.843, 3.436, 19.51], [1.051, 2.062, 21.67], [6.302, 7.639, 23.484], [1.051, 4.785, 21.477], [6.36, 7.086, 18.122], [9.798, 10.078, 23.431], [10.094, 8.532, 16.385], [2.818, 5.835, 19.825], [2.782, 3.387, 19.454], [9.8, 2.386, 23.484], [1.057, 3.134, 17.709], [4.551, 8.784, 23.061], [8.05, 2.061, 21.67], [6.406, 1.908, 18.152], [6.3, 6.197, 21.962], [8.042, 5.844, 17.74], [8.051, 3.063, 17.781], [6.333, 5.949, 19.832], [6.187, 1.193, 16.142], [2.8, 7.637, 23.486], [10.033, 8.642, 19.332], [6.3, 0.948, 21.959], [9.8, 7.637, 23.485], [6.245, 0.64, 19.774], [2.767, 8.699, 19.04], [4.548, 4.783, 21.479], [1.137, 9.836, 19.42], [8.05, 10.034, 21.474], [10.013, 10.179, 15.255], [4.548, 10.034, 21.477], [2.849, 1.963, 15.857], [2.798, 10.079, 23.434], [2.8, 0.948, 21.96], [1.051, 7.312, 21.671], [9.8, 0.949, 21.959], [6.3, 2.388, 23.485], [6.3, 4.829, 23.436], [3.869, 9.892, 15.025], [9.75, 5.978, 19.797], [8.05, 3.533, 23.06], [4.551, 2.061, 21.671], [0.79, 5.913, 17.668], [4.55, 7.31, 21.674], [8.048, 4.784, 21.477], [2.797, 4.828, 23.437], [8.084, 4.505, 19.344], [9.801, 6.198, 21.961], [8.063, 9.724, 19.369], [8.23, 10.346, 14.281], [8.1, 0.559, 17.961], [2.746, 1.933, 18.04], [4.505, 4.576, 19.325], [9.8, 4.827, 23.433], [2.832, 0.713, 19.83], [9.807, 1.878, 18.104], [6.301, 10.079, 23.433], [1.096, 4.68, 19.282], [9.708, 7.153, 18.002], [4.55, 3.533, 23.061], [5.668, 8.49, 16.677], [6.31, 3.433, 19.567], [1.172, 0.196, 14.301], [8.037, 3.302, 15.066], [0.852, 3.676, 15.416], [7.994, 7.632, 14.863], [7.71, 9.467, 8.663], [2.836, 0.764, 14.526], [3.668, 1.327, 12.939], [2.768, 7.282, 16.782], [1.095, 0.541, 17.841], [7.992, 8.306, 17.95], [4.728, 4.093, 15.63], [9.814, 1.535, 16.025], [5.207, 10.176, 16.226]]}, "run_times": ["melt and quench of 2 cells with the learned potential PET-MAD, 64 runs (159 atoms): 1,997 to 5,311 s each on 4 vCPUs (AMD EPYC, Intel Xeon).", "r²SCAN relaxation, 125 runs (159 atoms): 112 to 1,273 s each on 16 vCPUs (AMD EPYC, Intel Xeon).", "HSE06 single point, 4 runs (159 atoms): 459 to 720 s each on 16 vCPUs (AMD EPYC)."]}